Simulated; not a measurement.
{"formula": "FePt3Al", "space_group": "C2/c", "property": "magnetic ground state among collinear orders", "method": {"name": "r²SCAN", "program": "dft", "known_error": "On metals of V to Ni other than oxides and halides in our tests, it told rightly whether a magnet has a net moment or is an antiferromagnet in 82 of 96, made strong magnets' net moments 14% too large on average, and gave moments to 13 of 22 that have no magnetic order. Its competing phases and elements may have used any of our builds. Put on one zero, their energies agreed within 0.13 meV per atom in nine of ten, but about one magnetic run in fifty ended in another state."}, "notes": ["The moments are spins alone, and a site's is that within a sphere whose radius is about 0.4 of its atom's shortest bond.", "A label such as Pt1 counts that element's sites, in the structure's order.", "The values with spin–orbit coupling rest on a further run, with no atom moved and the spins started along c. All the others leave it out.", "Moments that are too large can reverse the polarisation's sign, as they do in iron.", "r²SCAN puts the magnetic metals Cr, Fe and Co too low in energy beside many of their compounds, so one that has been made can seem unstable, most of all where that element is among its competing phases.", "In our tests r²SCAN made most magnetic metals' net moments too large, a few by over half. A weak moment can be several times too large, and even a large one may not be real."], "caution": "Some of these results are doubtful; see the notes after them.", "structure": {"cell": {"a": 4.472, "b": 14.823, "c": 4.471, "beta": 102.26}, "sites": [["Fe", "4e", 0, 0.1467, 0.25], ["Pt", "4e", 0, 0.5619, 0.25], ["Pt", "4e", 0, 0.7507, 0.25], ["Pt", "4e", 0, 0.9407, 0.25], ["Al", "4e", 0, 0.3521, 0.25]], "relaxed_in": "r²SCAN", "starting_structure": "a calculated one from the Alexandria database"}, "values": {"magnetic_order": "ferromagnetic", "kind_of_order_is_decided_in_this_method": true, "net_moment_μB_per_formula_unit": 3.87, "magnetisation_T": 0.62, "site_moments_μB": {"Fe": 3.37, "Pt1": 0.2, "Pt2": 0.22, "Pt3": 0.2}, "spin_polarisation_at_fermi_level_percent": -28, "with_spin_orbit": {"sizes_of_spin_moments_μB": {"Fe": 3.35, "Pt": 0.2}, "net_spin_moment_μB_per_formula_unit": 3.85}, "without_it_on_the_same_k_points": {"sizes_of_spin_moments_μB": {"Fe": 3.37, "Pt": 0.2}, "net_spin_moment_μB_per_formula_unit": 3.86}, "list_of_orders": [{"order": "parallel spins", "energy_meV_per_magnetic_atom": 0}, {"order": "spins opposed in all of the Fe–Fe pairs at 4.16 Å and none at 4.89 Å", "energy_meV_per_magnetic_atom": 39}, {"order": "spins opposed in none of the Fe–Fe pairs at 4.16 Å and all at 4.89 Å", "energy_meV_per_magnetic_atom": 40}, {"order": "spins opposed in 1/4 of the Fe–Fe pairs at 4.16 Å and 1/4 at 4.89 Å", "energy_meV_per_magnetic_atom": 42}]}, "ground_state": {"method": "r²SCAN", "program": "dft", "energy_above_hull_meV_per_atom": 52}, "notes_on_the_results": {"notes": ["By their coarse meshes of k-points, the list's energies can be several meV off.", "The polarisation is averaged over about 0.1 eV, and is negative since it favours the minority spin.", "This is the lowest state found from 11 collinear starts. The list's distances and energies, per Fe, are from rougher runs with fewer k-points, on the structure relaxed from parallel spins. With the two compared states relaxed and with the full k-points, the best other state lies 41 meV per Fe higher. The list leaves out further states, from +69 up."]}}